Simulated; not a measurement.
{"formula": "CsCrSnCl6", "space_group": "P312", "property": "band gap", "method": {"name": "HSE06, without phonons or spin–orbit coupling, but for the values that name the coupling", "program": "dft", "known_error": "In our tests on 44 magnetic insulators of 3d metals, HSE06 missed the measured gap, mostly an edge of absorption, by 0.7 eV on average, and was usually too wide."}, "notes": ["Whether the gap is direct is judged in the zone of the magnetic cell, which is twice as large as the crystal's primitive cell and folds its bands.", "Excitations within a partly filled d shell can absorb light far below this gap.", "That is with the moments along c, and is only an estimate, since a magnet's band edges may be other states in the two methods.", "The remaining notes are on the crystal's structure and ground state.", "r²SCAN+U+rVV10 can choose the wrong magnetic order, or give one to a crystal that really has none."], "structure": {"cell": {"a": 6.844, "c": 7.421}, "sites": [["Cs", "1a", 0, 0, 0], ["Cr", "1d", "1/3", "2/3", 0.5], ["Sn", "1f", "2/3", "1/3", 0.5], ["Cl", "6l", 0.0507, 0.3903, 0.3124]], "relaxed_in": "r²SCAN+U+rVV10 (U = 1 eV on Cr)", "starting_structure": "a calculated one from the Alexandria database"}, "values": {"band_gap_eV": 2.76, "gap_type": "indirect, but nearly direct", "least_direct_gap_eV": 2.77, "band_gap_with_spin_orbit_eV": 2.75, "sizes_of_the_largest_moments_within_atomic_spheres_μB": {"Cr": 2.76}}, "ground_state": {"method": "r²SCAN+U+rVV10", "program": "dft", "energy_above_hull_meV_per_atom": 82, "band_gap_eV": 1.85, "band_gap_with_spin_orbit_eV": 1.84, "magnetic_order": "antiferromagnetic"}, "notes_on_the_results": {"notes": ["The gap with spin–orbit coupling is HSE06's, less the 0.01 eV that the coupling takes from the gap in r²SCAN+U+rVV10 on this structure."]}, "run_times": {"this_property": ["HSE06 single point with band energies (18 atoms, 12 k-points, bands at 3 k-points, spin-polarised): 1.7 min on 16 vCPUs (Intel Xeon)."]}}